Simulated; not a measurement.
{"formula": "BaFeO3", "space_group": "Pm-3m", "property": "orbital make-up of the electronic states", "method": {"name": "r²SCAN+U (U = 2.5 eV on Fe), with Löwdin's projections of the states", "program": "our DFT code", "known_error": "In our tests on eleven compounds of Cr to Ni, VASP's U, which acts on other orbitals than our DFT code's, gave the d states 1 to 9 points more of the valence edge, in one made the lowest empty state another band's, and moved the d states' centre up by up to 0.4 eV and the anion's p down by up to 0.6 in the five where those were compared, while another choice of orbitals often changes a share by 10 to 60% of itself."}, "notes": ["Our DFT code projects the states on free atoms' orbitals, made orthogonal by Löwdin's method, and our own script averages over energy, so counts and shares are approximate.", "A shell's centre is the mean energy of the middle 80% of its filled states, over all its element's atoms, and its marks are the means around their 10% and 90% points. Its count includes its share of the bonds, so a formally empty shell has one too.", "What a shell has below the lowest energy that is counted, as in the 2s bands of N, O and F, is left out, so its count can be short.", "Energies are from the Fermi level, and states are counted down to −12 eV, or −17 for Ba 5p. A shell may have gaps between its marks, so its centre is a mean and needn't be a level. Weight in a distant band can pull a mark far out, and the centre too.", "The U lowers the filled states of the shell that it acts on and raises the empty ones, so these figures depend on its size.", "Densities of states are of both spins, and are converged to about 5%, except beside narrow peaks and in dips. Those at the Fermi level are averaged over about 0.1 eV, so beside a steep edge they take in its tail.", "The rest of the states lies in shells that aren't named, such as most elements' outer s, or in no orbital, as between the atoms. Most metals' empty p shells aren't projected on, so their neighbours' counts and shares take in part of that weight.", "The empty d shell of Ba is projected on for the shares, and not for the counts.", "The d shell of Ba is wide enough to take in part of the neighbours' states, so its weight at the Fermi level can be too high.", "These states are calculated without spin–orbit coupling, which would split Ba 5p.", "The remaining notes are on the crystal's structure and ground state.", "r²SCAN+U can choose the wrong magnetic order, or give one to a crystal that really has none."], "caution": "The crystal's structure or ground state is in some doubt; see the notes after the results.", "structure": {"cell": {"a": 3.962}, "sites": [["Ba", "1a", 0, 0, 0], ["Fe", "1b", 0.5, 0.5, 0.5], ["O", "3c", 0, 0.5, 0.5]], "relaxed_in": "r²SCAN+U (U = 2.5 eV on Fe)", "starting_structure": "a calculated one from the Materials Project"}, "values": {"filled_shells": {"Ba 5p": {"electrons_per_atom": 5.9, "centre_eV": -9.9, "lower_mark_eV": -10.3, "upper_mark_eV": -7.7}, "Fe 3d": {"electrons_per_atom": 5.7, "centre_eV": -5.88, "lower_mark_eV": -7.1, "upper_mark_eV": -2.2}, "O 2p": {"electrons_per_atom": 5.1, "centre_eV": -2.13, "lower_mark_eV": -5.3, "upper_mark_eV": -0.6}}, "states_at_the_fermi_level_per_eV_per_atom": 0.17, "mean_states_per_eV_per_atom_in_ranges_from_the_fermi_level": {"−1.5 to 0 eV": 0.96, "−0.3 to 0 eV": 0.34, "0 to 0.3 eV": 0.13, "0 to 1.5 eV": 0.14}, "shares_at_the_fermi_level_percent": {"O 2p": 85, "Fe 3d": 11, "Ba 5d": 1, "the rest": 4}, "states_at_the_fermi_level_per_eV_per_atom_of_its_element": {"Ba 5d": 0.005, "Fe 3d": 0.093, "O 2p": 0.24}}, "ground_state": {"method": "r²SCAN+U", "program": "our DFT code", "energy_above_hull_meV_per_atom": 48, "magnetic_order": "ferromagnetic"}, "notes_on_the_results": {"notes": ["Within 1.5 eV of the Fermi level the density of states, per eV and atom and averaged over about 0.1 eV, is highest (1.41) at −1.10 eV. It stays above half of that from −1.78 to −0.38 eV. Within 1.5 eV of the Fermi level it is lowest (0.10) at +0.95 eV.", "The remaining notes are on the crystal's structure and ground state.", "The crystal lies 48 meV per atom above another structure of this formula, in space group R3m.", "The Fe ions lie on a symmetry axis and, by a rough count from the net moment, may have their d level partly filled, and no run started from a Jahn–Teller distortion that alternates from ion to ion. So r²SCAN+U could have missed a gap that needs such a distortion, or an order of the orbitals or charges.", "The electrons with a U may settle in several states, and this is the lowest that a search found in this cell.", "The crystal comes out as a metal with its U, which suits insulators: a U favours moments, and an order of charges or orbitals that would open a gap can be missed."]}, "run_times": {"this_property": ["Our DFT code, r²SCAN+U single point with density of states, 2 runs (5 atoms, 9×9×9 k-mesh, 17×17×17 k-mesh for the density of states, spin-polarised): 19 to 20 s each on 4 vCPUs (AMD EPYC).", "Of these, the runs added for the analysis of the shells (methods run: r²SCAN+U) used 76 vCPU-seconds.", "Of these, the runs added for the analysis of the Fermi level (methods run: r²SCAN+U) used 80 vCPU-seconds.", "A calculation may also rest on runs that weren't added for it."]}}